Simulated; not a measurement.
{"formula": "ErCrTeO6", "space_group": "P-31c", "property": "electric field gradients and quadrupole couplings", "method": {"name": "r²SCAN+U (U = 1 eV on Cr)", "program": "our DFT code", "known_error": "In our tests on 74 crystals, none a known magnet or with a U, 83 quadrupole couplings lay typically 10% from the measured ones, but small ones can be far off, and in four salts with nearly degenerate d orbitals Fe's Mössbauer splittings were mostly 1.6 to 3 times too large."}, "notes": ["The gradients are for atoms at rest. Vzz is the tensor's principal value of largest size. A coupling is the size of eQVzz/h, for the isotope's tabulated quadrupole moment Q (Stone, IAEA, INDC(NDS)-0833, 2021).", "Spin–orbit coupling is left out, which can move the gradients at and beside Te. In our tests it moved some heavy elements' by next to nothing, and Bi's in Bi₂Se₃ by over half.", "The gradients are those of the magnetic state, whose order, uneven filling of the orbitals or slight distortion can give a site a gradient or an asymmetry that the structure's symmetry forbids. Where it makes a site's atoms differ, the largest is given. An NQR line leaves out the hyperfine field of that order, which would split it.", "Any hyperfine field from the 4f moments of Er is left out.", "The remaining notes are on the crystal's structure and ground state.", "Er is calculated as trivalent, with its 4f electrons held in the core, so their moment and levels are left out. Its PAW file is pslibrary's, regenerated with an added f projector that was set by agreement with VASP.", "In our tests on oxides, the gap in r²SCAN with a U missed measured ones by 0.5 eV on average, and was about as often too wide as too narrow.", "The ground state's values with spin–orbit coupling are our DFT code's without it, plus the changes that VASP finds in r²SCAN+U, since our DFT code can't add it with our PAW files that hold 4f electrons in the core.", "r²SCAN+U can choose the wrong magnetic order, or give one to a crystal that really has none."], "caution": "The crystal's structure or ground state is in some doubt; see the notes after the results.", "structure": {"cell": {"a": 5.108, "c": 9.597}, "sites": [["Er", "2b", 0, 0, 0], ["Cr", "2c", "1/3", "2/3", 0.25], ["Te", "2d", "2/3", "1/3", 0.25], ["O", "12i", 0.009, 0.3633, 0.639]], "relaxed_in": "r²SCAN+U (U = 1 eV on Cr)", "starting_structure": "a calculated one from the Materials Project"}, "values": {"sites": {"Er": {"Vzz_1e21_V_per_m2": null}, "Cr": {"Vzz_1e21_V_per_m2": 0.87, "asymmetry": 0.02, "isotope": "53Cr", "quadrupole_coupling_size_MHz": 3.14, "highest_NQR_line_MHz": 1.57}, "Te": {"Vzz_1e21_V_per_m2": 3.07, "asymmetry": 0.03}, "O": {"Vzz_1e21_V_per_m2": 9.76, "asymmetry": 0.74, "Vzz_axis": "towards a neighbouring Te", "isotope": "17O", "quadrupole_coupling_size_MHz": 6.04, "highest_NQR_line_MHz": 1.67}}}, "ground_state": {"method": "r²SCAN+U", "program": "our DFT code", "energy_above_hull_meV_per_atom": 0, "magnetic_order_without_4f_moments": "antiferromagnetic"}, "notes_on_the_results": {"notes": ["In 10²¹ V/m², Vzz comes out as −6.11 (asymmetry 0.00) at Er. That isn't given as a value, since the 4f electrons are frozen as a round shell, which leaves out their own gradient.", "By Löwdin's projections, O's p orbital along the axis of Vzz holds 1.52 electrons, and the two across it 1.77 each on average. These counts move charge from anions to cations, so they compare only between sites with like neighbours, and to about 0.03 electron. In our tests such counts followed large changes of a gradient, but not always those of about 10%.", "The remaining notes are on the crystal's structure and ground state.", "Learned potentials relaxed some other structures of this formula and put them higher, and DFT didn't calculate them, so one may still be lower."]}, "run_times": {"this_property": ["Our DFT code, r²SCAN+U single point with electric field gradients (36 atoms, 128 k-points, spin-polarised): 48 s on 16 vCPUs (AMD EPYC).", "Our DFT code, r²SCAN+U single point (36 atoms, 128 k-points, spin-polarised): 57 s on 16 vCPUs (AMD EPYC).", "Together these used 28 vCPU-minutes."]}}